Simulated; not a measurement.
{"formula": "Mg5AuZn2", "space_group": "I4/mcm", "property": "relaxed structure and formation energy", "method": {"name": "r²SCAN", "program": "dft", "known_error": "On alloys and other crystals with few anions or none in our tests, it missed measured formation enthalpies by 0.05 eV per atom and volumes by 1.5% on average. Its competing phases and elements may have used any of our builds. Put on one zero, their energies agreed within 0.13 meV per atom in nine of ten, but about one magnetic run in fifty ended in another state."}, "notes": ["A learned potential took the relaxation's first steps, and DFT finished it. No distortion of lower symmetry was looked for, except any that an order of spins or orbitals brings, so the crystal may be unstable against one.", "The values with spin–orbit coupling rest on a further run, with no atom moved. All the others leave it out.", "The hull is built from a list of measured and predicted phases of these elements, in the same method. Most of those were relaxed by a learned potential and then loosely by DFT, which in a few left the potential's cell as it was.", "In our tests the cohesive energies of 22 transition metals missed by 0.4 eV per atom on average, and a compound carries its elements' errors in proportion.", "The states at the Fermi level are averaged over about 0.1 eV.", "A label such as Mg1 counts that element's sites, in the structure's order.", "The formation energy is relative to hcp Mg, fcc Au and hcp Zn.", "Our list of phases has no other structure of this formula, so none was compared."], "structure": {"cell": {"a": 6.953, "c": 12.6}, "sites": [["Mg", "4c", 0, 0, 0], ["Mg", "16l", 0.1701, 0.6701, 0.1509], ["Au", "4a", 0, 0, 0.25], ["Zn", "8h", 0.3751, 0.8751, 0]], "relaxed_in": "r²SCAN", "before_relaxation": {"source": "a calculated one from the Alexandria database", "space_group": "I4/mcm", "cell": {"a": 7.096, "c": 12.374}, "sites": [["Mg", "4c", 0, 0, 0], ["Mg", "16l", 0.1674, 0.6674, 0.1515], ["Au", "4a", 0, 0, 0.25], ["Zn", "8h", 0.3732, 0.8732, 0]]}}, "values": {"formation_energy_eV_per_atom": -0.223, "energy_above_hull_meV_per_atom": 56, "cohesive_energy_eV_per_atom": 2.09, "band_gap_eV": 0.0, "states_at_fermi_level_per_eV_per_atom": 0.24, "unenhanced_sommerfeld_coefficient_mJ_per_K2_per_mol_of_atoms": 0.56, "density_g_per_cm3": 4.9, "volume_Å3_per_atom": 19.04, "magnetic_order": "none", "formation_energy_with_spin_orbit_eV_per_atom": -0.229, "band_gap_with_spin_orbit_eV": 0.0, "states_at_fermi_level_with_spin_orbit_per_eV_per_atom": 0.24, "dimensions_of_bonding": 3, "is_polar": false, "nearest_neighbours_Å": {"Zn–Zn": 2.46, "Mg–Zn": 2.75, "Mg–Au": 2.87}, "neighbours": {"Mg1": "4 Zn at 2.75 Å, 2 Au at 3.15 Å and 8 Mg at 3.21 Å", "Mg2": "3 Zn (1 at 2.77 and 2 at 2.82 Å), 2 Au at 2.87 Å and 6 Mg at 2.95 to 3.44 Å", "Au": "10 Mg (8 at 2.87 and 2 at 3.15 Å)", "Zn": "1 Zn at 2.46 Å and 8 Mg (2 at 2.75, 2 at 2.77 and 4 at 2.82 Å)"}, "lowest_mixture_of_other_formulas": [{"formula": "Mg3Au", "space_group": "P6_3cm", "share_of_atoms": 0.5, "formation_energy_eV_per_atom": -0.434, "structure_is_from": "the Materials Project"}, {"formula": "MgZn2", "space_group": "P6_3/mmc", "share_of_atoms": 0.375, "formation_energy_eV_per_atom": -0.165, "structure_is_from": "the Materials Project"}, {"formula": "Mg", "share_of_atoms": 0.125}], "energy_above_that_mixture_meV_per_atom": 56}, "notes_on_the_results": {"notes": ["No lower state came from starting with parallel spins.", "Its electrons could fill whole bands, but these overlap the next by at least 1.37 eV."]}, "run_times": {"relaxation_and_ground_state": ["The learned potential PET-MAD, first guess at the structure, which DFT may not use (16 atoms): 16 s on 4 vCPUs (AMD EPYC).", "r²SCAN single point, 5 runs (16 atoms): from 11 s (5×5×5 k-mesh, light settings) to 22 s (5×5×5 k-mesh, spin-polarised, light settings) on 4 vCPUs, summing to 83 s.", "r²SCAN relaxation, 2 runs (16 atoms): 12 s (147 k-points, 6 steps) and 18 s (288 k-points, 5 steps) on 16 vCPUs (AMD EPYC).", "r²SCAN single point with band energies (16 atoms, 144 k-points, bands at 90 k-points): 13 s on 16 vCPUs (AMD EPYC).", "r²SCAN single point with density of states (16 atoms, 75 k-points, 600-point k-mesh for the density of states): 12 s on 16 vCPUs (AMD EPYC).", "r²SCAN+SOC single point with density of states (16 atoms, 75 k-points, 600-point k-mesh for the density of states): 25 s on 16 vCPUs (AMD EPYC).", "Together these used 28 vCPU-minutes."]}}